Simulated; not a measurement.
{"formula": "ErVO4", "space_group": "I4_1/amd", "property": "the elastic constants, and the bulk, shear and Young's moduli", "method": {"name": "small strains, starting from the crystal as relaxed in optB86b-vdW", "program": "VASP 6.6.1", "run_in": "optB86b-vdW", "as_run": ["VASP strained the relaxed crystal, in optB86b-vdW."], "in_general": "The cell is strained slightly along each independent direction, its atoms are relaxed, and the elastic constants are read from the stresses, in the ground state's own method and magnetic order. The moduli are Hill's means for a dense polycrystal at 0 K. They say how a perfect crystal gives at first, and nothing of when it yields or breaks. Our DFT code, VASP or ABINIT gives the forces and stresses, and our own scripts fit the constants to them. Outside our DFT code they also relax the atoms, and they correct VASP's stress for its cutoff.", "caveats": ["Our PAW files hold the 4f electrons of Er in the core, as those of a trivalent ion, so its 4f moments and levels are left out unless a method treats that shell by name."]}, "notes": ["VASP strained the relaxed crystal, in optB86b-vdW."], "caution": "Some of these results are doubtful; see the notes after them.", "structure": {"origin_choice": 2, "cell": {"a": 7.079, "c": 6.245}, "sites": [["Er", "4a", 0, 0.75, 0.125], ["V", "4b", 0, 0.25, 0.375], ["O", "16h", 0, 0.064, 0.1994]], "relaxed_in": "optB86b-vdW", "starting_structure": "a measured one from the Crystallography Open Database"}, "values": {"bulk_modulus_in_GPa": 144, "shear_modulus_in_GPa": 54, "Young's_modulus_in_GPa": 144}, "notes_on_the_results": {"notes": ["Elastic constants in GPa (atoms relaxed under strains of about 1%, x along a and y in the plane of a and b): C₁₁ = 265, C₁₂ = 54.0, C₁₃ = 88.7, C₃₃ = 317, C₄₄ = 47.6, C₆₆ = 19.2.", "A polycrystal, by Hill's mean: bulk modulus 144 GPa, shear modulus 53.9 GPa, Young's modulus 144 GPa, Poisson's ratio 0.33. The crystal is so anisotropic that the mean is only a rough guide, since Reuss's and Voigt's bounds put the shear modulus between 44.0 and 63.9 GPa."]}, "run_times": {"this_calculation": ["The learned potential PET-OMat, finite-difference Hessian to precondition DFT's relaxation, 4 runs (12 atoms): 9 to 10 s each on 4 vCPUs (AMD EPYC), summing to 38 s.", "VASP, optB86b-vdW relaxation in a fixed cell for the elastic constants, 4 runs (12 atoms, 5×5×5 k-mesh): from 3.2 min (3 steps) to 5.5 min (4 steps) on 16 vCPUs (AMD EPYC), summing to 16 min.", "Together these used 4.3 vCPU-hours."]}}